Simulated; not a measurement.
{"formula": "BaSr2NbO5", "space_group": "Immm", "property": "magnetic ordering temperature, exchange couplings and magnons", "method": {"name": "r²SCAN linear response, with a classical Monte Carlo", "program": "The DFT code and UppASD 6.0.2"}, "notes": ["These values belong to the calculated collinear order, which may well not be the real one, and another order would have others.", "The spins are turned slightly, with all the electrons free to relax, and the energy is mapped on E = −Σ J e·e over pairs of unit vectors, so a positive J favours parallel spins.", "The Curie–Weiss temperature is much rougher than an ordering temperature, and can have the wrong sign where couplings compete.", "A coupling's neighbours are the number of such pairs that an atom of its first site has, on average.", "The remaining notes are on the crystal's structure and ground state.", "Without a U, r²SCAN can turn an insulating oxide or halide with moments into a metal.", "r²SCAN can give a metal moments that are too large, or that the real one lacks, and can choose the wrong order."], "caution": "Some of these results are doubtful; see the notes after them.", "values": {"neel_temperature_K": 71, "mean_field_temperature_K": 441, "curie_weiss_temperature_K": 435, "model_keeps_the_order": true, "magnon_bandwidth_meV": null, "mean_spins_with_what_they_induce_μB": {"Nb": 0.9}, "chief_couplings": [{"pair": "Nb–Nb", "distance_Å": 4.0, "neighbours": 2, "spins": "parallel", "J_meV": 58.2}, {"pair": "Nb–Nb", "distance_Å": 6.04, "neighbours": 2, "spins": "parallel", "J_meV": 2.5}, {"pair": "Nb–Nb", "distance_Å": 7.99, "neighbours": 2, "spins": "parallel", "J_meV": -2.1}, {"pair": "Nb–Nb", "distance_Å": 8.96, "neighbours": 8, "spins": "opposed", "J_meV": 0.18}]}, "structure": {"cell": {"a": 3.997, "b": 6.041, "c": 11.879}, "sites": [["Ba", "2a", 0, 0, 0], ["Sr", "4j", 0.5, 0, 0.2844], ["Nb", "2c", 0.5, 0.5, 0], ["O", "2d", 0.5, 0, 0.5], ["O", "8l", 0, 0.2348, 0.3732]], "relaxed_in": "r²SCAN", "starting_structure": "a calculated one from the Alexandria database"}, "ground_state": {"method": "r²SCAN", "program": "dft", "energy_above_hull_meV_per_atom": 63, "magnetic_order": "antiferromagnetic", "kind_of_order_is_decided_in_this_method": false}, "notes_on_the_results": {"notes": ["An oxide or a halide without a gap is often a false metal, whose couplings can be far from the real crystal's.", "In this calculation it is a metal.", "All of one atom's couplings add up to: Nb +113 meV. In such a sum each counts as positive where it favours this order. The model fades them out between 12 and 24 Å, and each sum is of the faded ones, though the chief couplings are given whole. In the model, parallel spins lie 0.56 meV per spin above this order, with the structure held.", "Cooled in UppASD, the model ends in a spiral or canted state, 0.23 meV per spin below this order. That gain is only 0.4% of the cooled state's energy. In that state the Nb–Nb pairs at 8.96 Å that are opposed in this order have a mean cosine of −0.31, and the Nb–Nb pairs at 12.53 Å that are parallel in this order have a mean cosine of −0.81. It differs only in how its layers are stacked, so it counts as the same. But the DFT code, with all the couplings that its k-mesh gives and none faded out, warned that the order is unstable. So it is doubtful that the order holds, though the model keeps it.", "In one direction its order has next to no stiffness, since its layers or chains are hardly coupled or since couplings cancel, and a lone layer or chain of such spins never quite orders. So the Monte Carlo's figure is only an estimate: the temperature at which the order spreads across the finite sample that was simulated, or across one of its layers. Whether and where the real crystal orders would depend on its anisotropy and on quantum fluctuations, which are left out.", "Since this order isn't stable in the model, it has no magnons.", "The response is on a k-mesh of 416 points, with a smearing of 0.1 eV.", "Moments this small change their size as they turn, which the model leaves out, so the temperatures may be wrong by a factor of two or more.", "A metal's distant couplings converge slowly. In our test on 142 metals of up to 16 atoms, by the force theorem, a k-mesh 1.5 times as fine, with the couplings faded out by 36 Å, changed the mean-field temperature by a median 1%. It changed those stiffnesses and magnon speeds that we would give as values by a median 3%, and one in ten by over 14%, and it reversed the order's stability against small turns in 9 of the metals.", "The remaining notes are on the crystal's structure and ground state.", "The magnetic order is undecided, since the lowest states are too close to rank with confidence."]}, "run_times": {"this_property": ["r²SCAN single point (18 atoms, 60 k-points, spin-polarised, light settings): 31 s on 4 vCPUs (Intel Xeon).", "r²SCAN single point with exchange couplings (18 atoms, 416 k-points, spin-polarised): 5.4 min on 16 vCPUs (Intel Xeon).", "UppASD, classical Heisenberg Monte Carlo temperature scan with the model's ground state (2 spins and 386 couplings per cell, supercells of some thousands of spins): 3.3 min on 2 vCPUs (AMD EPYC).", "UppASD, classical Heisenberg Monte Carlo temperature scan with the model's ground state, repeated with runs 16 times as long (2 spins and 386 couplings per cell, supercells of some thousands of spins): 4.8 min on 16 vCPUs (AMD EPYC).", "Together these used 2.9 vCPU-hours."]}}